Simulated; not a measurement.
{"series": "Capture at the (0/-1) level of v_C in diamond, alone and with a neighbouring defect", "what_changes": "the neighbour", "about": "These values are gathered from the members' own records, and the series may have further members that aren't given here. A pair of members is compared in the methods that have both. The methods disagree on it if two put it in opposite orders, each by more than any stated margin, and it's otherwise too close to tell if one is within that margin. Signs are counted likewise. A percentage is null where the mean size is within the margin. Agreement between methods doesn't show that they're right.", "quantities": [{"quantity": "the level above the valence band, in eV", "methods_and_checks": ["DFT, in supercells of 120 to 224 sites, with the screened hybrid HSE06, r²SCAN with 1/ε∞ of exact exchange (DD-r²SCAN), the middle-range hybrid HISS and plain r²SCAN. Each has its own band edges and its own curves, along the line between the two charges' minima. A small v is a vacancy. HSE06's levels passed their lab check, missing 55 measured ones, mostly in Si, Ge and GaN, by 0.13 eV on average (10% of the gap), while HISS's and r²SCAN's failed it. HSE06's differences within a host missed by 0.14 eV, nearly their own mean size, its only three in oxides were about 0.4 eV too shallow, and no gate oxide or silicon nitride was checked."], "members": [{"member": "v_C–v_C", "note": "Its own record has further notes.", "HSE06": 2.33, "DD-r²SCAN": 2.46, "HISS": 2.75, "r²SCAN": 1.82}, {"member": "v_C–H_i", "note": "Its own record has further notes.", "HSE06": 2.36, "DD-r²SCAN": 2.59, "HISS": 2.88, "r²SCAN": 1.9}, {"member": "Be_C–v_C", "note": "Its own record has further notes.", "HSE06": 1.97, "DD-r²SCAN": 2.05, "HISS": 2.18, "r²SCAN": 1.6}, {"member": "B_C–v_C", "HSE06": 1.84, "DD-r²SCAN": 1.9, "HISS": 2.14, "r²SCAN": 1.39}, {"member": "N_C–v_C", "note": "Its own record has further notes.", "HSE06": 2.61, "DD-r²SCAN": 2.81, "HISS": 3.1, "r²SCAN": 2.13}, {"member": "O_C–v_C", "note": "Its own record has further notes.", "HSE06": 2.95, "DD-r²SCAN": 2.91, "HISS": 3.24, "r²SCAN": 2.33}, {"member": "Mg_C–v_C", "note": "Its own record has further notes.", "HSE06": 2.38, "DD-r²SCAN": 2.52, "HISS": 2.74, "r²SCAN": 1.86}, {"member": "Al_C–v_C", "HSE06": 1.35, "DD-r²SCAN": 1.47, "HISS": 1.6, "r²SCAN": 1.01}, {"member": "Si_C–v_C", "note": "Its own record has further notes.", "HSE06": 1.43, "DD-r²SCAN": 1.56, "HISS": 1.73, "r²SCAN": 1.06}, {"member": "S_C–v_C", "HSE06": 3.64, "DD-r²SCAN": 3.75, "HISS": 4.16, "r²SCAN": 3.03}, {"member": "Ge_C–v_C", "HSE06": 1.93, "DD-r²SCAN": 2.05, "HISS": 2.23, "r²SCAN": 1.52}, {"member": "As_C–v_C", "HSE06": 1.34, "DD-r²SCAN": 1.46, "HISS": 1.54, "r²SCAN": 1.0}, {"member": "Sn_C–v_C", "HSE06": 2.28, "DD-r²SCAN": 2.41, "HISS": 2.55, "r²SCAN": 1.86}], "agreement": {"margin": 0.03, "all methods": {"on_each_member's_sign": {"agree": 13, "disagree": 0}, "on_each_pair's_order": {"agree": 71, "disagree": 2, "too_close_to_tell": 5}}, "DD-r²SCAN against HSE06": {"on_each_member's_sign": {"agree": 13, "disagree": 0}, "on_each_pair's_order": {"agree": 74, "disagree": 0, "too_close_to_tell": 4}, "mean_difference": 0.118, "mean_absolute_difference_as_percent_of_the_mean_size": 5.7, "mean_absolute_difference_in_changes_between_members_as_percent_of_their_mean_size": 9.0}, "HISS against HSE06": {"on_each_member's_sign": {"agree": 13, "disagree": 0}, "on_each_pair's_order": {"agree": 73, "disagree": 1, "too_close_to_tell": 4}, "mean_difference": 0.341, "mean_absolute_difference_as_percent_of_the_mean_size": 15.6, "mean_absolute_difference_in_changes_between_members_as_percent_of_their_mean_size": 17.1}, "r²SCAN against HSE06": {"on_each_member's_sign": {"agree": 13, "disagree": 0}, "on_each_pair's_order": {"agree": 73, "disagree": 1, "too_close_to_tell": 4}, "mean_difference": -0.454, "mean_absolute_difference_as_percent_of_the_mean_size": 20.8, "mean_absolute_difference_in_changes_between_members_as_percent_of_their_mean_size": 14.4}}}, {"quantity": "the mean of the two charges' relaxation energies, in eV", "methods_and_checks": ["DFT, in supercells of 120 to 224 sites, with the screened hybrid HSE06, r²SCAN with 1/ε∞ of exact exchange (DD-r²SCAN), the middle-range hybrid HISS and plain r²SCAN. Each has its own band edges and its own curves, along the line between the two charges' minima. A small v is a vacancy. These missed their lab check: 20 in HSE06, mostly in GaN, were too large by 0.17 eV on average (53% of their mean), as an offset and not a factor, though changes within a host were good to 28%."], "members": [{"member": "v_C–v_C", "note": "Its own record has further notes."}, {"member": "v_C–H_i", "note": "Its own record has further notes.", "HSE06": 0.11, "DD-r²SCAN": 0.12, "HISS": 0.13, "r²SCAN": 0.1}, {"member": "Be_C–v_C", "note": "Its own record has further notes.", "HSE06": 0.21, "DD-r²SCAN": 0.27, "HISS": 0.36, "r²SCAN": 0.12}, {"member": "B_C–v_C", "HSE06": 0.15, "DD-r²SCAN": 0.17, "HISS": 0.19, "r²SCAN": 0.14}, {"member": "N_C–v_C", "note": "Its own record has further notes.", "HSE06": 0.1, "DD-r²SCAN": 0.12, "HISS": 0.12, "r²SCAN": 0.1}, {"member": "O_C–v_C", "note": "Its own record has further notes.", "HSE06": 1.19, "DD-r²SCAN": 1.22, "HISS": 1.47, "r²SCAN": 0.81}, {"member": "Mg_C–v_C", "note": "Its own record has further notes.", "HSE06": 0.14, "DD-r²SCAN": 0.17, "HISS": 0.21, "r²SCAN": 0.1}, {"member": "Al_C–v_C", "note": "r²SCAN's rests on an extended curve.", "HSE06": 0.13, "DD-r²SCAN": 0.2, "HISS": 0.35, "r²SCAN": 0.04}, {"member": "Si_C–v_C", "note": "Its own record has further notes.", "HSE06": 0.11, "DD-r²SCAN": 0.16, "HISS": 0.3, "r²SCAN": 0.05}, {"member": "S_C–v_C", "HSE06": 0.21, "DD-r²SCAN": 0.22, "HISS": 0.23, "r²SCAN": 0.2}, {"member": "Ge_C–v_C", "HSE06": 0.06, "DD-r²SCAN": 0.06, "HISS": 0.15, "r²SCAN": 0.04}, {"member": "As_C–v_C", "HSE06": 0.08, "DD-r²SCAN": 0.09, "HISS": 0.09, "r²SCAN": 0.05}, {"member": "Sn_C–v_C", "note": "r²SCAN's rests on an extended curve.", "HSE06": 0.04, "DD-r²SCAN": 0.04, "HISS": 0.04, "r²SCAN": 0.02}], "agreement": {"margin": 0.03, "all methods": {"on_each_member's_sign": {"agree": 11, "disagree": 0, "too_close_to_tell": 1}, "on_each_pair's_order": {"agree": 31, "disagree": 11, "too_close_to_tell": 24}}, "DD-r²SCAN against HSE06": {"on_each_member's_sign": {"agree": 12, "disagree": 0}, "on_each_pair's_order": {"agree": 47, "disagree": 0, "too_close_to_tell": 19}, "mean_difference": 0.0258, "mean_absolute_difference_as_percent_of_the_mean_size": 12.3, "mean_absolute_difference_in_changes_between_members_as_percent_of_their_mean_size": 11.5}, "HISS against HSE06": {"on_each_member's_sign": {"agree": 12, "disagree": 0}, "on_each_pair's_order": {"agree": 42, "disagree": 3, "too_close_to_tell": 21}, "mean_difference": 0.0925, "mean_absolute_difference_as_percent_of_the_mean_size": 43.9, "mean_absolute_difference_in_changes_between_members_as_percent_of_their_mean_size": 46.2}, "r²SCAN against HSE06": {"on_each_member's_sign": {"agree": 11, "disagree": 0, "too_close_to_tell": 1}, "on_each_pair's_order": {"agree": 38, "disagree": 0, "too_close_to_tell": 28}, "mean_difference": -0.0633, "mean_absolute_difference_as_percent_of_the_mean_size": 30.0, "mean_absolute_difference_in_changes_between_members_as_percent_of_their_mean_size": 37.9}}}]}